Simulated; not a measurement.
{"formula": "GaAlP2", "space_group": "I-42d", "property": "point defect", "of": {"defect": "P on Ga's site"}, "method": {"name": "DD-RSH-CAM supercell at one k-point, with the atoms held where r²SCAN left them after a search in PBEsol, and corrected for its size", "program": "VASP 6.6.1, with our DFT code for the band gap and the permittivities, and pydefect 0.10.1 for the correction", "known_error": "This sort of defect wasn't checked systematically, but donors' levels deeper than 0.1 eV were 0.4 eV from measured ones on average, and anion vacancies' 0.2 eV."}, "notes": ["Only the nearest neighbours are listed, so longer bonds may be left out.", "The remaining notes are on the crystal's structure and ground state.", "The gap in r²SCAN is typically 20 to 30% too narrow, by our tests."], "caution": "Some of these results are doubtful; see the notes after them.", "values": {"host_band_gap_eV": 2.4, "stable_charges": [2, 1, 0, -1], "transition_levels": [{"charges": "+2/+1", "above_valence_band_eV": 1.21, "below_conduction_band_eV": 1.19}, {"charges": "+1/0", "above_valence_band_eV": 1.6, "below_conduction_band_eV": 0.8}, {"charges": "0/-1", "above_valence_band_eV": 2.16, "below_conduction_band_eV": 0.24}]}, "structure": {"cell": {"a": 5.465, "c": 10.935}, "sites": [["Ga", "4a", 0, 0, 0], ["Al", "4b", 0, 0, 0.5], ["P", "8d", 0.2496, 0.25, 0.125]], "relaxed_in": "r²SCAN", "starting_structure": "a calculated one from the Alexandria database"}, "ground_state": {"method": "r²SCAN", "program": "our DFT code", "energy_above_hull_meV_per_atom": 4, "magnetic_order": "none"}, "notes_on_the_results": {"notes": ["Charges from +2 to −2 were calculated, in a supercell of 48 atoms whose images lie 10.2 Å apart. There, at one mean-value k-point, away from Γ, VASP relaxed 17 defect structures with PBEsol, and then, with r²SCAN, the best at each charge that the defect held. A relaxation stops, often at its first step in the second functional, once it is predicted to gain under 4 meV more in the first or 8 meV in the second, and that gain is counted. One that runs out of steps may have up to 50 meV left. The size correction (after Kumagai and Oba) uses a static permittivity of 10.4.", "VASP then ran DD-RSH-CAM on five of the defect's structures and on the perfect cell, with the atoms held. Those are the states that were stable in r²SCAN or might become so, and the hybrid hasn't tested any other charge. The valence-band top is the perfect cell's highest level, moved by r²SCAN's step from its k-point to the true top, and the gap of 2.4 eV is DD-RSH-CAM's by our DFT code. DD-RSH-CAM's share of exact exchange falls from 100% at short range to 12% at long range, which is the inverse of the crystal's electronic permittivity, and is half way between at 0.4 Å.", "As the Fermi level rises through the gap, the defect's charge goes from +2 to +1, then 0, then −1. (+2/+1) lies 1.21 eV above the valence-band top and 1.19 eV below the conduction-band bottom. (+1/0) lies 1.60 eV above the valence-band top and 0.80 eV below the conduction-band bottom. (0/−1) lies 2.16 eV above the valence-band top and 0.24 eV below the conduction-band bottom.", "Counting from the valence-band top, the study from r²SCAN's energies, in HSE06's gap of 2.3 eV, has (+2/+1) at 1.04 eV; (+1/0) at 1.48 eV; (0/−1) at 2.03 eV. That puts (+2/+1) 1.24 eV, (+1/0) 0.81 eV and (0/−1) 0.25 eV below HSE06's conduction-band bottom.", "At a charge of +2, it has 4 P at 2.24 Å, where Ga had 4 P at 2.37 Å. At a charge of +1, with one unpaired electron and 66% of the atoms' spin on three P, it has 4 P at 2.29 to 2.35 Å, where Ga had 4 P at 2.37 Å. At a charge of 0, it has 4 P at 2.33 to 2.45 Å, where Ga had 4 P at 2.37 Å. At a charge of −1, with one unpaired electron and 60% of the atoms' spin on two P, it has 3 P at 2.26 to 2.35 Å, where Ga had 4 P at 2.37 Å (of which 1 P is now 3.31 Å away), and lies 1.1 Å off the site.", "Another form of this crystal is 1 meV per atom lower, so this one may be unstable to a distortion that this supercell can't hold."]}, "run_times": {"this_property": ["Our DFT code, r²SCAN DFPT permittivity and Born charges with their ground state (8 atoms, 5×5×5 k-mesh, further k-points of its own for the field's response): 15 s on 16 vCPUs (AMD EPYC).", "Our DFT code, RPA@r²SCAN dielectric matrix at one q-point with its ground state (8 atoms, 4 k-points, 681 empty bands, 150 eV screening cutoff): 12 s on 16 vCPUs (AMD EPYC).", "Our DFT code, DD-RSH-CAM single point (8 atoms, 75 k-points): 23 s on 16 vCPUs (AMD EPYC).", "Our DFT code, DD-RSH-CAM's screened stand-in single point with band energies (8 atoms, 75 k-points, bands at 3 k-points): 42 s on 16 vCPUs (AMD EPYC).", "Our DFT code, r²SCAN single point (8 atoms, 75 k-points): 6 s on 4 vCPUs (AMD EPYC).", "Our DFT code, HSE06 single point with band energies (8 atoms, 75 k-points, bands at 3 k-points): 28 s on 16 vCPUs (AMD EPYC).", "Our DFT code, r²SCAN single point with band energies (8 atoms, 147 k-points, bands at 4 k-points): 9 s on 4 vCPUs (AMD EPYC).", "Our DFT code, r²SCAN DFPT Γ-point phonons, permittivity and Born charges with their ground state (8 atoms, 5×5×5 k-mesh, further k-points of its own for the field's response): 27 s on 16 vCPUs (AMD EPYC).", "pydefect, finite-size charge corrections, 21 runs: 2 to 3 s each on 4 vCPUs (AMD EPYC), summing to 43 s.", "Its runs, timed or not, include those on the perfect crystal, and the semilocal search for the defect's structures."]}}